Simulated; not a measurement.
{"formula": "BaGeO3", "space_group": "C2/c", "property": "Seebeck coefficient against doping and temperature", "of": {"carriers": "electrons"}, "method": {"name": "Boltzmann equation at a constant relaxation time, on r²SCAN's bands with spin–orbit coupling", "program": "The DFT code and BoltzTraP2 26.3.1", "known_error": "In our only tests with gaps over 1 eV in r²SCAN, on three oxides and TiCoSb, whose gaps reach 2.2 eV, it fell short of all 14 measured coefficients, typically by a third. Our checks add no k-points between the lines that a note describes, so a value can occasionally be off by several times what they show, above all where many bands cross near an edge, as in a supercell."}, "notes": ["Each mass is that of one parabolic band with as many electrons and the same conductivity or Seebeck coefficient.", "The values without an axis are for grains of all orientations side by side. In so low a symmetry the axes are the conductivity's principal ones, which are found anew at each doping and temperature.", "While one sign of carrier conducts, the coefficient depends on how the relaxation time changes with energy, and not on its length. The second set of values has scattering in proportion to the density of states, which in doped crystals missed measurements by more, nearly always falling short, and sometimes had the wrong sign.", "The highest power factor is sought among the dopings of 10¹⁷ to 10²¹ per cm³ that give the coefficient the carriers' own sign, and leave the Fermi level within 0.5 eV of the gap.", "Doping only moves the Fermi level in the static crystal's bands, which is crude at 10²¹ per cm³. Phonon drag and polarons are left out, and whether the crystal can be so doped or so heated isn't calculated.", "The remaining notes are on the crystal's structure and ground state.", "The gap in r²SCAN is typically 20 to 30% too narrow, by our tests."], "caution": "Some of these results are doubtful; see the notes after them.", "structure": {"cell": {"a": 13.221, "b": 7.651, "c": 11.681, "beta": 111.69}, "sites": [["Ba", "4c", 0.25, 0.25, 0], ["Ba", "8f", 0.0869, 0.2404, 0.4993], ["Ge", "4e", 0, 0.8319, 0.25], ["Ge", "8f", 0.1243, 0.4577, 0.2468], ["O", "4e", 0, 0.3635, 0.25], ["O", "8f", 0.0479, 0.069, 0.8919], ["O", "8f", 0.1093, 0.3078, 0.7484], ["O", "8f", 0.1253, 0.409, 0.1037], ["O", "8f", 0.2212, 0.4085, 0.3885]], "relaxed_in": "r²SCAN", "starting_structure": "a calculated one from the Alexandria database"}, "values": {"net_doping_per_cm3": [1e+18, 1e+19, 1e+20, 1e+21], "seebeck_coefficient_microvolt_per_K": {"300 K": [-394, -204, -64, null], "600 K": [-484, -289, -118, null], "900 K": [-538, -341, -159, null]}, "seebeck_coefficient_with_scattering_by_density_of_states_microvolt_per_K": {"300 K": [-349, -163, -40, null], "600 K": [-436, -242, -80, null], "900 K": [-487, -291, -114, null]}, "seebeck_coefficient_by_axis_microvolt_per_K": {"best conducting": {"300 K": [-394, -204, -64, null], "600 K": [-484, -289, -118, null], "900 K": [-538, -342, -159, null]}, "second": {"300 K": [-394, -204, -64, null], "600 K": [-484, -289, -118, null], "900 K": [-538, -342, -159, null]}, "third": {"300 K": [-394, -204, -64, null], "600 K": [-484, -289, -117, null], "900 K": [-537, -340, -157, null]}}, "conductivity_over_relaxation_time_1e18_per_ohm_m_s": {"300 K": [0.06, 0.59, 5.6, null], "600 K": [0.058, 0.58, 5.5, null], "900 K": [0.056, 0.56, 5.4, null]}, "conductivity_over_relaxation_time_by_axis_1e18_per_ohm_m_s": {"best conducting": {"300 K": [0.061, 0.61, 5.8, null], "600 K": [0.059, 0.59, 5.7, null], "900 K": [0.057, 0.57, 5.5, null]}, "second": {"300 K": [0.061, 0.6, 5.7, null], "600 K": [0.059, 0.59, 5.6, null], "900 K": [0.057, 0.57, 5.5, null]}, "third": {"300 K": [0.058, 0.57, 5.4, null], "600 K": [0.056, 0.55, 5.3, null], "900 K": [0.054, 0.53, 5.1, null]}}, "fermi_level_above_the_conduction_band_bottom_eV": {"300 K": [-0.05, 0.02, 0.16, null], "600 K": [-0.16, -0.04, 0.15, null], "900 K": [-0.29, -0.11, 0.12, null]}, "conductivity_mass_in_electron_masses": {"300 K": [0.47, 0.47, 0.5, null], "600 K": [0.49, 0.49, 0.51, null], "900 K": [0.5, 0.51, 0.52, null]}, "seebeck_mass_in_electron_masses": {"300 K": [0.46, 0.46, 0.47, null], "600 K": [0.47, 0.47, 0.47, null], "900 K": [0.47, 0.47, 0.48, null]}, "highest_power_factor_over_relaxation_time_1e10_W_per_m_K2_s": {"300 K": 2.8, "600 K": 7.7, "900 K": 14}, "doping_at_that_power_factor_per_cm3": {"300 K": 3e+19, "600 K": 8e+19, "900 K": 1e+20}, "seebeck_coefficient_at_that_power_factor_microvolt_per_K": {"300 K": -133, "600 K": -134, "900 K": -140}, "gap_of_these_bands_eV": 4.28}, "ground_state": {"method": "r²SCAN", "program": "dft", "energy_above_hull_meV_per_atom": 0, "magnetic_order": "none"}, "notes_on_the_results": {"notes": ["The bands have a gap of 4.28 eV, against a gap of 4.29 eV without spin–orbit coupling.", "Within 0.3 eV of their bottom, the conduction bands have minima at Γ (one valley).", "The sums count the calculated bands' states within 1.2 eV of the band edges, with BoltzTraP2's limit on the Fermi function's argument (fd._FD_XMAX) set to 60. For the second set, our script finds the mean squared velocity at each energy in bins of 0.005 meV, on up to eight randomly shifted k-meshes.", "BoltzTraP2 interpolated the bands from 299 k-points that symmetry leaves distinct, and misses further points near the edges by about 1 meV. The crystal's lattice planes lie up to 10.9 Å apart, so each k-point near a band edge was put on a line of 12 across the zone, at right angles to those planes. As a check, the sums were repeated with lines of half as many, and with a Fourier series that is smoother from one line to the next, each time with other random shifts. That changes the given tables of Seebeck coefficients and conductivities by 5% or less, with a coefficient's size taken as at least 86 μV/K and at most 500.", "A null Seebeck coefficient at one doping is where the Fermi level would lie over 0.5 eV beyond the gap, which wasn't calculated."]}, "run_times": {"this_property": ["r²SCAN+SOC single point with band energies, 3 runs (30 atoms, 18 k-points): from 30 s (bands at 24 k-points) to 86 s (bands at 78 k-points) on 16 vCPUs (AMD EPYC), summing to 2.8 min.", "r²SCAN+SOC single point with band energies, 2 runs (30 atoms, 18 k-points): 4.1 min (bands at 99 k-points) and 4.8 min (bands at 98 k-points) on 16 vCPUs (Intel Xeon).", "BoltzTraP2, band interpolation and Boltzmann transport, 3 runs (30 atoms, 28 bands): from 18 s (218 irreducible k-points) to 19 s (299 irreducible k-points) on 4 vCPUs (AMD EPYC), summing to 55 s.", "BoltzTraP2, band interpolation and search for valleys (30 atoms, 28 bands, 108 irreducible k-points): 2 s on 4 vCPUs (AMD EPYC).", "Together these used 3.2 vCPU-hours."]}}